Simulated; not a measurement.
{"formula": "YHgTc2O8", "space_group": "P-3m1", "property": "electric field gradients and quadrupole couplings", "method": {"name": "r²SCAN+rVV10", "program": "dft", "known_error": "These runs use the DFT code's usual PAW data, as the ground state did."}, "notes": ["The gradients are for atoms at rest. Vzz is the tensor's principal value of largest size. A coupling is the size of eQVzz/h, for the isotope's tabulated quadrupole moment Q (Stone, IAEA, INDC(NDS)-0833, 2021). A site's number counts its element's sites in the structure's order.", "Spin–orbit coupling is left out, which can move the gradients at and beside Hg. In our tests it moved some heavy elements' by next to nothing, and Bi's in Bi₂Se₃ by over half.", "We haven't compared a gradient at Hg with measurement, so the known error doesn't cover it.", "The gradients are those of the magnetic state, whose order, uneven filling of the orbitals or slight distortion can give a site a gradient or an asymmetry that the structure's symmetry forbids. Where it makes a site's atoms differ, the largest is given. An NQR line leaves out the hyperfine field of that order, which would split it.", "The remaining notes are on the crystal's structure and ground state.", "Without a U, r²SCAN+rVV10 can turn an insulating oxide or halide with moments into a metal.", "r²SCAN+rVV10 can give a metal moments that are too large, or that the real one lacks, and can choose the wrong order."], "caution": "Some of these results are doubtful; see the notes after them.", "values": {"sites": {"Y": {"Vzz_1e21_V_per_m2": 4.61, "asymmetry": 0.0}, "Hg": {"Vzz_1e21_V_per_m2": -1.75, "asymmetry": 0.0, "Vzz_axis": "along c", "isotope": "201Hg", "quadrupole_coupling_size_MHz": 16.3, "highest_NQR_line_MHz": 8.17}, "Tc": {"Vzz_1e21_V_per_m2": 0.09, "asymmetry": 0.0, "isotope": "99Tc", "quadrupole_coupling_size_MHz": 0.267, "highest_NQR_line_MHz": 0.045}, "O1": {"Vzz_1e21_V_per_m2": 2.56, "asymmetry": 0.0, "isotope": "17O", "quadrupole_coupling_size_MHz": 1.59, "highest_NQR_line_MHz": 0.476}, "O2": {"Vzz_1e21_V_per_m2": 4.33, "asymmetry": 0.32, "isotope": "17O", "quadrupole_coupling_size_MHz": 2.68, "highest_NQR_line_MHz": 0.79}}}, "structure": {"cell": {"a": 6.117, "c": 7.283}, "sites": [["Y", "1a", 0, 0, 0], ["Hg", "1b", 0, 0, 0.5], ["Tc", "2d", "1/3", "2/3", 0.2473], ["O", "2d", "1/3", "2/3", 0.4797], ["O", "6i", 0.1783, 0.8217, 0.1646]], "relaxed_in": "r²SCAN+rVV10", "starting_structure": "a calculated one from the Alexandria database"}, "ground_state": {"method": "r²SCAN+rVV10", "program": "dft", "energy_above_hull_meV_per_atom": 125, "magnetic_order": "ferromagnetic"}, "notes_on_the_results": {"notes": ["At Y, Tc, O1 and O2, a coarser mesh of k-points may change the gradient by up to a quarter, or by 0.04 × 10²¹ V/m² where it is small.", "The remaining notes are on the crystal's structure and ground state.", "The crystal's strongest bonds, judged by their lengths, formed layers before its relaxation, and now form a three-dimensional network.", "The Tc ions lie on a symmetry axis and, by a rough count from the net moment, may have their d level partly filled. Uniform strains that split it led to no clearly lower state, but no run started from a Jahn–Teller distortion that alternates from ion to ion. So r²SCAN+rVV10 could have missed a gap that needs such a distortion, or an order of the orbitals or charges.", "The ground state's Fermi level lies about 0.4 eV above a gap of about 1.2 eV, with 1 electron between them for every 12 atoms."]}, "run_times": {"this_property": ["r²SCAN+rVV10 single point with electric field gradients (12 atoms, 972 k-points, spin-polarised): 2.2 min on 4 vCPUs (Intel Xeon).", "r²SCAN+rVV10 single point with electric field gradients on a coarser k-mesh as a check (12 atoms, 448 k-points, spin-polarised): 77 s on 4 vCPUs (Intel Xeon).", "Together these used 14 vCPU-minutes."]}}